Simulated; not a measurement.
{"property": "segregation of a dopant, solute or vacancy to a planar fault", "host": "Ru", "host_structure": "hcp", "fault": "I1 stacking fault on (0 0 0 1)", "guest": "Ge on a site of Ru", "series": ["Guests on sites of Ru at the I1 stacking fault on (0 0 0 1) in hcp Ru"], "definition": "A segregation energy is that of the cell with the guest at a site, less that with it at the reference, 10.7 Å from the fault's middle. A negative one means that the fault binds the guest.", "method": "r²SCAN, with plane waves and PAW, in a fixed periodic cell of 132 sites, in which the faults lie 23 Å apart and the guest 9.4 Å from its images. The learned potential PET-MAD, which knows no charge, relaxed 15 starts, with the guest or its neighbours pushed off each site. r²SCAN relaxed every atom, from each ideal site, keeping each start's symmetry. The plane waves faded out smoothly about a cutoff of 450 eV, with Gaussian smearing of 0.2 eV, and energies are taken to zero width. It was relaxed on 4×4×1 k-points, and its energy is on 7×7×2. The DFT code's search for lower electronic states ran on each final structure, on the coarser mesh, and included magnetic ones. PBEsol and RPBE repeated the main sites as single points on r²SCAN's structures, at 360 and 360 eV. The structures were scaled by 0.996 for PBEsol and 1.011 for RPBE, which brings the pure host to that functional's own volume. There is no spin–orbit coupling, and no vibration or temperature. Neighbours are listed out to 3.22 Å, or to 1.22 times the nearest one's distance if that is more.", "known_errors": "No segregation energy has been checked directly. The changes that they imply in an intrinsic fault's energy missed their check against four measured alloys of Cu and Ag, with 5 to 10% of solute: all fell, as measured, but the median error was 75% (8 mJ/m²), and the three of Cu fell too far. Wider or longer cells, or denser k-meshes, moved the energies of ten substitutional solutes in nonmagnetic elemental metals by 0.005 eV (5%) on average, and at most by 0.02. Larger cells weren't tried in compounds. A search with three times the starts and no symmetry changed one of 13 cases drawn at random, none of them an interstitial, by over 0.01 eV. That was Ni in TiN, by 0.06, which can leave its site in several directions. A metal's expansion is an estimate, corrected by the finer mesh's stress and a guessed stiffness, and can differ by 0.05 Å from its relaxed structure's.", "doubts": ["Some of these results are doubtful; see the notes after them."], "segregation_energy_on_the_site_nearest_the_fault's_middle_eV": {"r2SCAN": -0.323, "PBEsol": -0.313, "RPBE": -0.305}, "agreement": "The methods agree on the sign. They span 0.018, or 6% of their mean size.", "sites": [{"height_ang": 0.0, "segregation_energy_eV": {"r2SCAN": -0.323, "PBEsol": -0.313, "RPBE": -0.305}, "r2SCAN": {"without_the_guest": {"stacking": "cubic", "neighbours_ang": "6 Ru at 2.673, 6 Ru at 2.704", "bader_charge_e": -0.01}, "neighbours_ang": "6 Ru at 2.679, 6 Ru at 2.769", "move_off_the_site_ang": 0.0, "bader_charge_e": 0.15, "segregation_on_the_coarser_mesh_eV": -0.318}}, {"height_ang": -2.17, "segregation_energy_eV": {"r2SCAN": -0.271, "PBEsol": -0.263, "RPBE": -0.252}, "r2SCAN": {"without_the_guest": {"stacking": "hexagonal", "neighbours_ang": "3 Ru at 2.622, 3 Ru at 2.673, 6 Ru at 2.704", "bader_charge_e": 0.0}, "neighbours_ang": "6 Ru at 2.692, 6 Ru at 2.723", "move_off_the_site_ang": 0.06, "bader_charge_e": 0.16, "segregation_on_the_coarser_mesh_eV": -0.283}}, {"height_ang": -4.28, "segregation_energy_eV": {"r2SCAN": 0.093}, "r2SCAN": {"without_the_guest": {"stacking": "hexagonal", "neighbours_ang": "3 Ru at 2.622, 3 Ru at 2.643, 6 Ru at 2.704", "bader_charge_e": 0.01}, "neighbours_ang": "3 Ru at 2.653, 3 Ru at 2.661, 6 Ru at 2.722", "move_off_the_site_ang": 0.02, "bader_charge_e": 0.2, "segregation_on_the_coarser_mesh_eV": 0.08}}, {"height_ang": -8.55, "segregation_energy_eV": {"r2SCAN": -0.039}, "r2SCAN": {"without_the_guest": {"stacking": "hexagonal", "neighbours_ang": "3 Ru at 2.641, 3 Ru at 2.649, 6 Ru at 2.704", "bader_charge_e": 0.0}, "neighbours_ang": "3 Ru at 2.667, 3 Ru at 2.670, 6 Ru at 2.727", "move_off_the_site_ang": 0.01, "bader_charge_e": 0.18, "segregation_on_the_coarser_mesh_eV": -0.076}}, {"height_ang": -10.68, "role": "the reference", "stands_at_eV": 0.0, "r2SCAN": {"without_the_guest": {"stacking": "hexagonal", "neighbours_ang": "6 Ru at 2.640, 6 Ru at 2.704", "bader_charge_e": 0.0}, "neighbours_ang": "1 Ru at 2.654, 2 Ru at 2.662, 2 Ru at 2.668, 1 Ru at 2.674, 4 Ru at 2.724, 2 Ru at 2.727", "move_off_the_site_ang": 0.01, "bader_charge_e": 0.18}}], "change_in_the_fault's_energy_for_each_percent_of_those_sites_mJ_per_m2": {"about": "It's an estimate for dilute guests spread at random, with no segregation. One part sums the energies on the 5 atomic planes of Ru nearest the fault, and is uncertain by about 4.9, from the reference alone. The other is from the fault's own stress, as each per cent changes the lattice by +0.022%, taken as alike along all axes.", "r2SCAN": -16.8, "its_parts": {"from_the_sites": -17.2, "from_the_lattice": 0.3}}, "relaxation_volume_at_the_reference_from_the_cell's_pressure_r2SCAN_ang3": 0.9, "clean_fault_r2SCAN": {"energy_mJ_per_m2": 353, "expansion_along_the_normal_ang": 0.04, "volume_for_each_site_ang3": 13.52}, "perfect_crystal_r2SCAN": {"space_group": "P6_3/mmc (194)", "unstrained_cell_to_which_the_indices_refer": {"a_ang": 2.704, "b_ang": 2.704, "c_ang": 4.263, "alpha": 90.0, "beta": 90.0, "gamma": 120.0}, "bulk_modulus_at_fixed_shape_and_sites_GPa": 338}, "structures_r2SCAN": {"about": "The atoms are those nearest the guest, in Å from it, with z along the fault's normal.", "cell_ang": [[8.113, -4.684, 0.0], [0.0, 9.368, 0.0], [-1.352, 0.781, 23.483]], "at_a_height_of_0.0_ang": ["Ge 0.000 0.000 0.000", "Ru 0.004 1.559 -2.177", "Ru 1.348 0.784 2.177", "Ru -1.348 -0.784 -2.177", "Ru -0.004 -1.559 2.177", "Ru -1.354 0.781 2.179", "Ru 1.354 -0.781 -2.179", "Ru 2.768 0.001 0.002", "Ru 1.383 -2.397 0.002", "Ru -2.768 -0.001 -0.002", "Ru -1.383 2.397 -0.002", "Ru 1.386 2.400 0.000", "Ru -1.386 -2.400 0.000", "Ru 2.698 -1.557 2.166", "Ru -2.698 1.557 -2.166", "Ru -0.003 3.123 2.167", "Ru 2.706 1.559 -2.167", "Ru -2.706 -1.559 2.167", "Ru 0.003 -3.123 -2.167", "Ru 0.006 -0.004 -4.273", "Ru -0.006 0.004 4.273", "Ru 1.346 -3.899 2.177", "Ru -1.346 3.899 -2.177", "Ru 2.709 -3.124 -2.175", "Ru 4.060 -0.784 -2.175", "Ru -4.060 0.784 2.175", "Ru -2.709 3.124 2.175", "Ru -4.056 -2.342 0.000", "Ru 0.000 4.684 0.000", "Ru -4.056 2.342 0.000"], "at_the_reference": ["Ge 0.000 0.000 0.000", "Ru -1.349 0.779 2.149", "Ru 1.359 0.782 2.151", "Ru 0.002 -1.568 2.151", "Ru 1.346 0.787 -2.165", "Ru -0.009 -1.559 -2.165", "Ru -1.358 0.784 -2.166", "Ru 2.722 -0.010 -0.007", "Ru 1.370 -2.352 -0.007", "Ru 1.349 2.367 -0.008", "Ru -1.376 -2.352 -0.008", "Ru -2.727 -0.011 -0.010", "Ru -1.353 2.367 -0.010", "Ru -2.703 -1.566 2.123", "Ru 0.005 3.124 2.123", "Ru 2.700 -1.559 -2.138", "Ru 2.712 -1.566 2.124", "Ru -2.712 -1.560 -2.139", "Ru -0.005 3.129 -2.139", "Ru 0.003 -0.002 4.246", "Ru -0.010 0.006 -4.253", "Ru -4.052 0.780 2.124", "Ru -2.701 3.119 2.124", "Ru 4.051 0.785 -2.140", "Ru 1.345 -3.900 -2.140", "Ru 1.356 -3.907 2.125", "Ru -2.713 3.128 -2.141", "Ru 4.052 2.341 -0.009", "Ru -0.002 -4.679 -0.009", "Ru -4.056 2.342 -0.008"]}, "notes_on_the_results": {"doubts": ["The two farthest sites differ by 0.039 eV, or 12% of the largest energy near the fault, so the reference is that uncertain."]}, "run_times": ["r²SCAN relaxation of the perfect crystal, in the DFT code (2 atoms): 19 s on 8 vCPUs (AMD EPYC).", "r²SCAN relaxation of a fault, with single points of it and of the perfect crystal, in the DFT code (11 atoms): 214 s on 16 vCPUs (AMD EPYC).", "a search of a guest's sites and forms on the learned potential PET-MAD (132 atoms): 46 s on 16 vCPUs (AMD EPYC).", "r²SCAN runs of the wide cell without a guest, in the DFT code, 2 runs (132 atoms): 176 to 324 s each on 16 vCPUs (AMD EPYC).", "r²SCAN relaxation and single point of a guest at one site, in the DFT code, 5 runs (132 atoms): 1,836 to 3,539 s each on 16 vCPUs (AMD EPYC, Intel Xeon).", "PBEsol search for the perfect crystal's volume, in the DFT code (2 atoms): 7 s on 8 vCPUs (AMD EPYC).", "PBEsol single points on r²SCAN's structures, in the DFT code, 3 runs (132 atoms): 558 to 1,696 s each on 16 vCPUs (AMD EPYC, Intel Xeon).", "RPBE search for the perfect crystal's volume, in the DFT code (2 atoms): 9 s on 8 vCPUs (AMD EPYC).", "RPBE single points on r²SCAN's structures, in the DFT code, 3 runs (132 atoms): 553 to 709 s each on 16 vCPUs (AMD EPYC)."]}